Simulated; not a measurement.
{"formula": "CsPd(SO4)2", "space_group": "C2/m", "property": "refractive index and optical absorption", "method": {"name": "r²SCAN by independent particles, moved to HSE06's gap, without excitons, local fields, phonons or spin–orbit coupling", "program": "dft", "known_error": "We have no test on magnets, and in our tests on 54 other crystals with direct gaps over 1.2 eV, it missed the refractive index measured below the gap by 3% on average."}, "notes": ["The onsets share the error of HSE06's gap. In our one test on a magnet of a 4d or 5d metal HSE06's gap was about 2 eV wider than the measured one, and in 44 magnetic insulators of 3d metals it missed by 0.7 eV on average.", "The remaining notes are on the crystal's structure and ground state.", "r²SCAN can choose the wrong magnetic order, or give one to a crystal that really has none."], "caution": "Some of these results are doubtful; see the notes after them.", "structure": {"cell": {"a": 8.454, "b": 5.179, "c": 8.695, "beta": 94.32}, "sites": [["Cs", "2a", 0, 0, 0], ["Pd", "2c", 0, 0, 0.5], ["S", "4i", 0.3809, 0, 0.6776], ["O", "4i", 0.2646, 0, 0.5457], ["O", "4i", 0.32, 0, 0.8293], ["O", "8j", 0.0122, 0.2654, 0.3288]], "relaxed_in": "r²SCAN", "starting_structure": "a calculated one from the Alexandria database"}, "values": {"refractive_index_at_long_wavelengths": 1.85, "electronic_permittivity": 3.42, "refractive_index_at_589_nm": 1.97, "refractive_index_at_589_nm_by_polarisation": {"at 40° from a": 1.83, "at 36° from c": 2.02, "along b": 2.05}, "birefringence_at_long_wavelengths": 0.164, "birefringence_at_589_nm": 0.222, "abbe_number": null, "onset_of_direct_absorption_at_1_per_μm_eV": 2.69, "onset_above_band_gap_eV": 0.52, "onset_of_direct_absorption_at_10_per_μm_eV": 2.81, "direct_absorption_at_589_nm_per_μm": 0, "efficiency_of_an_ideal_solar_cell_0.5_μm_thick_by_direct_absorption_percent": 7.5}, "ground_state": {"method": "r²SCAN", "program": "dft", "energy_above_hull_meV_per_atom": 0, "magnetic_order": "antiferromagnetic"}, "notes_on_the_results": {"notes": ["Every transition is moved up by 1.34 eV, which makes the least direct gap 2.22 eV, as in HSE06. The band gap in HSE06 is 2.16 eV, and without phonons nothing is absorbed between the two.", "The transition across r²SCAN's least direct gap is forbidden or nearly so: its Kane energy 2|p|²/m is under 0.01 eV. No transition at that point up to 3.0 eV higher has a mean Kane energy of 1 eV.", "Direct absorption that is under 1 per μm, but can still matter in a thick piece, begins at the least direct gap of 2.22 eV.", "Some polarisation reaches 1 per μm at 2.67 eV, and at 3.35 eV all of them do, a spread of 0.68 eV. The first polarisation lies at 7° from a and the last at 44° from a, 51° apart.", "Up to 9 eV, the mean ε₂, smoothed by 0.1 eV, has peaks of 1.4 at 2.9 eV, 3.7 at 4.1 eV and 2.2 at 5.9 eV.", "The mean index rises by 0.1713 from 656 to 486 nm, for an Abbe number of 5.7, which doesn't count, since the crystal absorbs at or near those wavelengths.", "Sunlight (AM1.5G) offers 11.2 mA/cm² above the band gap of 2.16 eV, of which a film 500 nm thick on a mirror, with no reflection at its front, absorbs 4.4 by direct transitions. With only the radiative loss of a perfect absorber with that gap, a film's efficiency would be 7.5%. That is as uncertain as the absorption near the edge.", "The shift exceeds the gap that it corrects, so the strength of the absorption near the edge is uncertain. Where that absorption is strong, the index is uncertain too, even at long wavelengths. In a magnet one shift for all transitions is crude, and those within an ion's own shell, which colour many such crystals, are missing.", "The remaining notes are on the crystal's structure and ground state.", "Without a U, the gap in r²SCAN of a compound with moments on an open d shell can be several times too narrow."]}, "run_times": {"this_property": ["HSE06 single point with band energies (24 atoms, 30 k-points, bands at 5 k-points, spin-polarised): 63 s on 16 vCPUs (Intel Xeon).", "r²SCAN single point with independent-particle optics (24 atoms, 120 k-points, 176 bands, k·p interpolation between the k-points, spin-polarised): 3.1 min on 16 vCPUs (Intel Xeon).", "r²SCAN single point with independent-particle optics (24 atoms, 120 k-points, 1 k-point for the optics, 42 empty bands, spin-polarised): 42 s on 16 vCPUs (Intel Xeon).", "Together these used 77 vCPU-minutes."]}}